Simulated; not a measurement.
{"formula": "Zn2TeSe", "space_group": "I-42d", "property": "point defect", "of": {"defect": "interstitial H"}, "method": {"name": "HSE06 supercell at one k-point, with the atoms held where r²SCAN+rVV10 left them after a search in PBEsol, and corrected for its size", "program": "VASP 6.6.1, with our DFT code for the band gap and the permittivities, and pydefect 0.10.1 for the correction", "known_error": "Hydrogen's levels were 0.09 eV from measured ones on average in eight semiconductors."}, "notes": ["Charges from +1 to −1 were calculated, in a supercell of 48 atoms whose images lie 11.0 Å apart. There, at one mean-value k-point, away from Γ, VASP relaxed ten defect structures with PBEsol, and then, with r²SCAN+rVV10, the best at each charge that the defect held. A relaxation stops, often at its first step in the second functional, once it is predicted to gain under 4 meV more in the first or 8 meV in the second, and that gain is counted. One that runs out of steps may have up to 50 meV left. The size correction (after Kumagai and Oba) uses a static permittivity of 10.0.", "Only its likeliest places were calculated, so a lower one may have been missed. Only the nearest neighbours are listed, so longer bonds may be left out.", "The remaining notes are on the crystal's structure and ground state.", "The gap in r²SCAN+rVV10 is typically 20 to 30% too narrow, by our tests.", "With spin–orbit coupling a gap in r²SCAN+rVV10 is usually too narrow, so it needn't be nearer the real one than the gap without."], "structure": {"cell": {"a": 5.861, "c": 11.712}, "sites": [["Zn", "8d", 0.274, 0.25, 0.125], ["Te", "4a", 0, 0, 0], ["Se", "4b", 0, 0, 0.5]], "relaxed_in": "r²SCAN+rVV10", "starting_structure": "a calculated one from the Alexandria database"}, "values": {"host_band_gap_eV": 2.28, "stable_charges": [1, -1], "transition_levels": [{"charges": "+1/-1", "above_valence_band_eV": 1.28, "below_conduction_band_eV": 1.0}]}, "ground_state": {"method": "r²SCAN+rVV10", "program": "our DFT code", "energy_above_hull_meV_per_atom": 14, "magnetic_order": "none"}, "notes_on_the_results": {"notes": ["VASP then ran HSE06 on four of the defect's structures and on the perfect cell, with the atoms held. Those are the states that were stable in r²SCAN or might become so, and the hybrid hasn't tested any other charge. The valence-band top is the perfect cell's highest level, moved by r²SCAN's step from its k-point to the true top, and the gap of 2.3 eV is HSE06's by our DFT code. These values leave out spin–orbit coupling, which narrows the ground state's gap by 0.19 eV.", "As the Fermi level rises through the gap, the defect's charge goes from +1 to −1. (+1/−1) lies 1.28 eV above the valence-band top and 1.00 eV below the conduction-band bottom. It takes more than one electron at once (negative U), and there the charge 0 lies 0.59 eV higher.", "Counting from the valence-band top, the study from r²SCAN+rVV10's energies, in the same gap, has (+1/−1) at 1.14 eV.", "At a charge of +1, it has 1 Se at 1.51 Å, and one Zn atom has moved 0.7 Å away from it. At a charge of −1, it has 2 Zn at 1.70 Å.", "The remaining notes are on the crystal's structure and ground state.", "An estimate puts this formula's other structure higher. It rests on a stored DFT result in our DFT code's r²SCAN, shifted by a fit to the scale of our DFT code's r²SCAN+rVV10. Only the shift depends on a structure that a learned potential relaxed."]}, "run_times": {"this_property": ["Our DFT code, r²SCAN single point, 2 runs (8 atoms): 8 s (75 k-points) and 12 s (200 k-points) on 4 vCPUs (AMD EPYC).", "Our DFT code, r²SCAN single point with band energies, 3 runs (8 atoms): from 9 s (75 k-points, bands at 13 k-points) to 35 s (75 k-points, bands at 49 k-points) on 4 vCPUs, summing to 61 s.", "Our DFT code, HSE06 single point with band energies (8 atoms, 75 k-points, bands at 1 k-point): 37 s on 16 vCPUs (AMD EPYC).", "Our DFT code, r²SCAN DFPT Γ-point phonons, permittivity and Born charges with their ground state (8 atoms, 75 k-points, 7×7×7 k-mesh for the density and further k-points of its own for the field's response): 44 s on 16 vCPUs (AMD EPYC).", "pydefect, finite-size charge corrections, 17 runs: 2 to 4 s each on 4 vCPUs, summing to 41 s.", "Its runs, timed or not, include those on the perfect crystal, and the semilocal search for the defect's structures."]}}